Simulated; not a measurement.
{"formula": "Zr2V4Zn3N3", "space_group": "C2/c", "property": "electric field gradients and quadrupole couplings", "method": {"name": "r²SCAN", "program": "dft", "known_error": "In our tests on 74 crystals, 83 quadrupole couplings of various elements lay typically 10% from the measured ones, and within 25% four times in five, though small ones can be far off."}, "notes": ["The gradients are for atoms at rest. Vzz is the tensor's principal value of largest size. A coupling is the size of eQVzz/h, for the isotope's tabulated quadrupole moment Q (Stone, IAEA, INDC(NDS)-0833, 2021). A site's number counts its element's sites in the structure's order."], "caution": "Some of these results are doubtful; see the notes after them.", "structure": {"cell": {"a": 8.942, "b": 5.162, "c": 13.326, "beta": 102.85}, "sites": [["Zr", "8f", 0.0421, 0.0803, 0.8836], ["V", "8f", 0.1077, 0.4104, 0.0743], ["V", "8f", 0.2287, 0.4203, 0.4259], ["Zn", "4e", 0, 0.4295, 0.25], ["Zn", "8f", 0.2444, 0.1604, 0.2509], ["N", "4c", 0.25, 0.25, 0], ["N", "8f", 0.0827, 0.2477, 0.5002]], "relaxed_in": "r²SCAN", "starting_structure": "a calculated one from the Open Quantum Materials Database"}, "values": {"sites": {"Zr": {"Vzz_1e21_V_per_m2": -1.42, "asymmetry": 0.85, "isotope": "91Zr", "quadrupole_coupling_size_MHz": 6.05, "highest_NQR_line_MHz": 1.64}, "V1": {"Vzz_1e21_V_per_m2": -1.55, "asymmetry": 0.65, "Vzz_axis": "towards a neighbouring N", "isotope": "51V", "quadrupole_coupling_size_MHz": 1.95, "highest_NQR_line_MHz": 0.399}, "V2": {"Vzz_1e21_V_per_m2": -1.41, "asymmetry": 0.58, "Vzz_axis": "towards a neighbouring N", "isotope": "51V", "quadrupole_coupling_size_MHz": 1.78, "highest_NQR_line_MHz": 0.367}, "Zn1": {"Vzz_1e21_V_per_m2": -4.76, "asymmetry": 0.08, "isotope": "67Zn", "quadrupole_coupling_size_MHz": 14.0, "highest_NQR_line_MHz": 4.21}, "Zn2": {"Vzz_1e21_V_per_m2": -5.0, "asymmetry": 0.13, "isotope": "67Zn", "quadrupole_coupling_size_MHz": 14.7, "highest_NQR_line_MHz": 4.41}, "N1": {"Vzz_1e21_V_per_m2": 1.5, "asymmetry": 0.17, "isotope": "14N", "quadrupole_coupling_size_MHz": 0.742, "highest_NQR_line_MHz": 0.588}, "N2": {"Vzz_1e21_V_per_m2": -0.79, "asymmetry": 0.71, "isotope": "14N", "quadrupole_coupling_size_MHz": 0.391, "highest_NQR_line_MHz": 0.363}}}, "ground_state": {"method": "r²SCAN", "program": "dft", "energy_above_hull_meV_per_atom": 14, "magnetic_order": "none"}, "notes_on_the_results": {"notes": ["By Löwdin's projections, V1's d orbitals hold 3.96 electrons, and dxy + dx²−y² − (dxz + dyz)/2 − dz² is −0.13, with z along the axis of Vzz; V2's d orbitals hold 3.96 electrons, and dxy + dx²−y² − (dxz + dyz)/2 − dz² is −0.12, with z along the axis of Vzz. These counts move charge from anions to cations, so they compare only between sites with like neighbours, and to about 0.03 electron. A positive imbalance makes Vzz more positive, but uneven p orbitals, which aren't counted, often outweigh it.", "At Zr, Zn1, Zn2, N1 and N2, a coarser mesh of k-points may change the gradient by up to a quarter, or by 0.04 × 10²¹ V/m² where it is small.", "Where the asymmetry is near 1, Vzz's sign and axis say little."]}, "run_times": {"this_property": ["r²SCAN single point with electric field gradients, 2 runs (24 atoms): 25 s (300 k-points) and 68 s (676 k-points) on 16 vCPUs (AMD EPYC).", "r²SCAN single point (24 atoms, 300 k-points): 40 s on 16 vCPUs (AMD EPYC).", "Together these used 35 vCPU-minutes."]}}